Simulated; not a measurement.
{"formula": "RbMnBr3", "space_group": "P6_3cm", "property": "altermagnetism and spin splitting", "method": {"name": "r²SCAN+U+rVV10 (U = 1.7 eV on Mn)", "program": "dft", "known_error": "Its classing of a given order agreed with a second analysis for all 137 antiferromagnets in our tests, and r²SCAN overstated the largest splitting by 40% in the one metal that we set against photoemission (Yang et al., arXiv:2405.12575)."}, "notes": ["These values belong to the calculated collinear order, which may well not be the real one, and another order would have others.", "The remaining notes are on the crystal's structure and ground state.", "In our tests on five chlorides and bromides, the gap in r²SCAN with a U was up to 1.5 eV too narrow.", "r²SCAN+U+rVV10 can choose the wrong magnetic order, or give one to a crystal that really has none."], "values": {"is_altermagnet": true, "largest_spin_moment_within_a_sphere_μB": 4.53, "wave_type": "g", "mean_splitting_in_the_top_1_eV_of_filled_states_eV": 0.005, "mean_splitting_in_the_bottom_1_eV_of_empty_states_eV": 0.004, "largest_splitting_in_those_filled_states_eV": 0.06, "is_clearly_below_other_sorts_of_order": false, "best_other_order_less_best_altermagnet_meV_per_magnetic_atom": 0.0}, "measured": ["Measured on RbMnBr3 (CsNiCl3 type, P63/mmc): ordered moment 3.6 μB (for Mn, extrapolated to 0 K, neutron diffraction)."], "structure": {"cell": {"a": 12.806, "c": 6.483}, "sites": [["Rb", "6c", 0.3354, 0, 0], ["Mn", "2a", 0, 0, 0.1787], ["Mn", "4b", "1/3", "2/3", 0.2949], ["Br", "6c", 0.1668, 0, 0.4264], ["Br", "12d", 0.1673, 0.499, 0.5464]], "relaxed_in": "r²SCAN+U+rVV10 (U = 1.7 eV on Mn)", "starting_structure": "a calculated one from the Open Quantum Materials Database"}, "ground_state": {"method": "r²SCAN+U+rVV10", "program": "dft", "energy_above_hull_meV_per_atom": 0, "magnetic_order": "antiferromagnetic"}, "notes_on_the_results": {"notes": ["In the calculated order, spins are opposed in all of the Mn1–Mn1 pairs at 3.24 Å and in all of the Mn2–Mn2 pairs at 3.24 Å. An element's sites are numbered as they come in the structure. The real crystal's pattern can be another.", "It is an altermagnet, of g-wave type. No translation or inversion takes one spin's atoms to the other's, but a glide reflection does. So the two spins' bands are split, with a sign that changes across four surfaces through Γ. Of the orders that were searched, the best that isn't an altermagnet lies within 0.5 meV per Mn of it, which is too close to rank. That compares the best order of each sort on the structure and k-points of the search's rougher runs, and so leaves out what each gains by relaxing. The two oppose about the same shares of the near pairs of spins, so a list of orders by those shares may show them as one. An order that alternates from cell to cell is no altermagnet. For each of the 3 distinct ways to double the cell, the one that is most like this order was also run, with no atom moved from this order's own relaxed structure. The lowest of those, which alternates across the (100) planes, lies within 0.5 meV per Mn of it, which is too close to rank. The energy that is given for the best other order counts the lowest of the doubled cells too.", "The splittings leave out spin–orbit coupling, and are between each band and the same band of the other spin at its k-point. A mean splitting is over a mesh of 251 k-points that is skewed to keep off the planes where symmetry allows no splitting. The largest splitting found in the top 1 eV of the filled states is 0.060 eV, between −0.33 and −0.27 eV from the valence top, at a point near k = (0.4, 0.17, 0.29). Bands are paired in order of energy, which understates a splitting where they cross. Here k is in the reciprocal axes of the conventional cell."]}, "run_times": {"this_property": ["r²SCAN+U+rVV10 single point with band energies (30 atoms, 54 k-points, bands at 125 k-points, spin-polarised): 3.6 min on 16 vCPUs (AMD EPYC).", "r²SCAN+U+rVV10 single point, 4 runs (spin-polarised): from 54 s (30 atoms, 96 k-points) to 2.9 min (60 atoms, 48 k-points) on 16 vCPUs (AMD EPYC), summing to 6.8 min.", "Together these used 2.8 vCPU-hours."]}}